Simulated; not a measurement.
{"material": "amorphous SiO₂/largely crystalline HfO₂ with an oxide layer of 50% Ge and 50% Zr", "family": "dipole layers between amorphous silica and largely crystalline hafnia", "design": {"dopant": "Ge", "codopant": "Zr", "share": 50}, "added_cations_1e14_per_cm2": {"Ge": 3.63, "Zr": 3.63}, "method": "Learned potentials made this structure. NEP89 quenched the two films, and PET-MAD relaxed them, and then, with every mass set to 25 u, melted the middle of the stack at 5000 K, held it at 3200 K for 4.5 ps, cooled it to 1400 K in 9 ps and then to 100 K, and relaxed it. r²SCAN at 500 eV (PAW, Γ point, dipole correction) then relaxed it for up to 12 steps, towards 0.12 eV/Å. Atoms tagged 0 stayed where the potentials put them, and those tagged 2 moved as one body. The undoped stacks' and crystalline oxides' values were calculated beforehand in the DFT code, with the same PAW files. A threshold shift is the vacuum step of a blank, which is the same stack with a layer of HfO₂, less this stack's.", "check_against_measurements": "This method missed its check: for six elements, differences between mean shifts were 0.32 V off, where 0.25 was allowed and predicting no change gives 0.44. That supports a large change's direction, and not its size. The other quantities are unchecked. No measured shift was compared for Ge. No measured shift was compared for Zr.", "limits": "There is no silicon channel, gate metal or fixed charge, and the layer was put at the interface by hand. The potentials have no explicit long-range electrostatics. PET-MAD's energies favour large dipoles more than r²SCAN's do, so it probably exaggerates differences between layers. The slab's free faces can set its gap. The melt's height is fixed by an assumed volume for each oxide, which the added thickness mostly repeats.", "note": "This is one small glass. Its step scatters from glass to glass by 0.6 to 1.2 V, depending on the layer, so only the mean of many is a prediction. A state's shares are as the DFT code divides it among the atoms, and another division would give other shares.", "zero_of_the_shifts": "The blank only adds HfO₂ to HfO₂, which should shift nothing, yet its vacuum step lies 0.26 ± 0.05 V from that of the stack with no layer, for an unknown cause. So the zero of these shifts is unsure by about that much, and those from the blank were mostly more negative than the measured ones. This layer's mean shift is negative from the blank and positive from the stack with no layer, so the calculation doesn't show which way it moves a threshold.", "threshold_shift_of_all_cells_V": {"mean": -0.046, "standard_error": 0.062, "cells": 127, "mean_from_the_stack_with_no_layer": 0.218}, "r2SCAN": {"vacuum_step_hafnia_less_silica_eV": -1.684, "slab_gap_eV": 4.192, "highest_filled_state_shares": {"O": 0.96, "Si": 0.0, "Hf": 0.04, "Ge": 0.0, "Zr": 0.0}, "lowest_empty_state_shares": {"O": 0.52, "Si": 0.0, "Hf": 0.16, "Ge": 0.15, "Zr": 0.16}, "threshold_shift_V": 0.004, "largest_force_left_eV_per_angstrom": 0.055, "dopants": {"Ge": {"effective_coordination_number": 3.97, "oxygen_bond_angstrom": 1.752, "share_of_its_oxygens_on_Si": 0.4, "share_of_its_oxygens_on_Hf": 0.47}, "Zr": {"effective_coordination_number": 4.42, "oxygen_bond_angstrom": 2.02, "share_of_its_oxygens_on_Si": 0.38, "share_of_its_oxygens_on_Hf": 0.5}}, "Si_O_Si_bridges": 41, "oxygens_on_one_Si": 14, "O_O_bonds": 0}, "structure_from_the_learned_potentials": {"cell_angstrom": [10.5, 10.5, 30.0], "elements": "O O Si O O Si O Si Si O O O Si O O O O O O O O O O Si O O O O O Si Si O Si Si O O O O Si O O O O Si Si O Si Si Si O O Si Si O Si O O O Si O O O Si O Si O O Si O O O Si O O Hf O O O Hf O Hf O O O O O O Hf O O Hf O O O O O Hf O Hf O Hf O Hf O Hf Hf O Hf Hf Hf O Hf O O Hf O O Hf O Hf O Hf O O O O O O O O Hf Hf O Hf O O O O Hf O Hf O O O Ge O Ge O O O Ge O Zr O O Zr O O O Zr O O O O Zr O O Ge", "tags": "101110010000011110111100011001100101111000100010100000101101001000011010121221211211122112111121122211222212222121212122112212211112111222211212111111111111111111111111", "positions_angstrom": [[6.851, 6.784, 11.29], [4.267, 9.809, 9.108], [10.13, 0.99, 13.139], [6.412, 4.912, 12.904], [2.656, 5.631, 14.59], [1.011, 0.326, 7.06], [6.202, 9.382, 7.187], [5.092, 3.954, 16.073], [4.406, 6.244, 7.529], [1.91, 1.123, 5.959], [3.037, 5.492, 7.92], [6.726, 3.792, 5.5], [10.164, 8.204, 6.948], [1.01, 6.172, 10.303], [9.122, 10.489, 13.916], [1.145, 0.408, 13.125], [8.0, 3.043, 11.945], [7.624, 4.59, 7.918], [9.79, 1.219, 11.562], [5.976, 0.546, 13.834], [1.126, 2.155, 18.541], [2.59, 0.663, 10.812], [8.337, 10.475, 8.178], [10.288, 6.881, 9.489], [7.386, 8.302, 9.226], [1.985, 3.861, 9.672], [6.242, 8.866, 18.633], [5.408, 3.419, 7.781], [9.9, 5.67, 8.483], [2.616, 0.447, 12.45], [6.81, 6.48, 12.873], [10.489, 1.35, 7.766], [3.357, 1.663, 6.486], [1.072, 4.605, 10.756], [8.288, 2.269, 6.846], [10.171, 3.826, 10.817], [1.694, 4.606, 12.259], [3.06, 4.072, 20.343], [7.801, 7.975, 10.738], [9.252, 4.658, 5.996], [2.946, 2.609, 7.767], [0.332, 9.541, 6.335], [2.208, 8.591, 10.303], [2.288, 4.052, 8.095], [7.985, 3.82, 6.527], [8.599, 2.178, 9.482], [9.166, 2.572, 10.941], [4.647, 9.438, 7.567], [2.734, 10.011, 9.65], [0.233, 6.815, 6.313], [1.908, 10.267, 8.285], [6.268, 4.406, 8.771], [8.918, 1.454, 8.084], [4.84, 5.424, 6.163], [2.063, 5.91, 13.136], [10.433, 8.205, 8.562], [3.288, 9.473, 12.599], [6.313, 3.983, 10.29], [7.622, 9.087, 7.841], [9.28, 7.314, 10.661], [4.16, 0.255, 6.713], [5.475, 5.844, 8.738], [6.534, 3.677, 11.849], [4.175, 7.852, 7.319], [10.364, 5.351, 6.951], [8.543, 8.26, 6.788], [1.026, 4.237, 7.094], [5.037, 1.848, 13.643], [8.252, 6.848, 13.573], [4.233, 2.712, 5.569], [3.461, 6.668, 12.46], [5.255, 3.833, 6.185], [0.41, 7.734, 20.899], [6.754, 0.694, 24.44], [9.616, 1.341, 18.987], [6.757, 4.193, 24.45], [1.502, 0.692, 24.441], [8.126, 6.057, 16.319], [2.798, 9.434, 24.072], [5.444, 2.594, 12.271], [6.963, 6.037, 20.409], [9.524, 2.441, 22.681], [4.687, 7.878, 16.855], [8.205, 7.705, 20.592], [0.567, 4.15, 20.852], [9.195, 7.693, 24.493], [6.802, 5.94, 22.488], [4.583, 4.263, 18.964], [5.753, 4.388, 20.609], [6.798, 9.443, 22.483], [1.895, 5.847, 20.314], [0.353, 0.798, 20.728], [0.531, 9.056, 18.682], [5.579, 7.602, 20.804], [6.803, 2.45, 22.486], [8.759, 8.271, 17.772], [8.086, 4.271, 17.659], [1.55, 5.938, 22.488], [2.8, 2.437, 24.074], [6.754, 7.694, 24.442], [9.759, 7.334, 19.252], [8.507, 5.626, 19.143], [8.05, 9.44, 24.067], [4.27, 9.436, 22.681], [0.136, 0.691, 22.967], [8.051, 2.439, 24.071], [5.588, 0.398, 20.665], [8.051, 5.94, 24.074], [2.799, 5.935, 24.076], [0.136, 7.69, 22.968], [3.944, 7.687, 24.499], [7.083, 9.396, 20.389], [3.948, 4.186, 24.5], [1.451, 2.966, 15.596], [5.384, 7.688, 22.971], [9.375, 0.57, 17.19], [4.273, 5.938, 22.688], [6.932, 7.694, 17.061], [1.502, 7.687, 24.444], [0.139, 4.191, 22.971], [2.874, 7.822, 20.356], [1.627, 9.419, 20.367], [9.195, 0.688, 24.492], [9.522, 9.442, 22.675], [8.437, 0.088, 19.891], [3.943, 0.682, 24.494], [1.553, 2.447, 22.487], [3.608, 9.706, 18.71], [5.21, 2.922, 14.849], [1.142, 7.262, 12.819], [4.472, 7.686, 19.035], [5.39, 4.19, 22.975], [3.47, 5.934, 18.846], [1.746, 2.542, 20.446], [3.716, 3.788, 16.954], [4.275, 2.44, 22.687], [1.549, 9.438, 22.485], [9.198, 4.188, 24.494], [5.384, 0.688, 22.969], [10.146, 7.916, 15.434], [2.476, 2.076, 16.955], [1.506, 4.19, 24.449], [2.83, 0.646, 20.732], [9.523, 5.94, 22.684], [10.414, 3.53, 15.066], [7.142, 8.858, 15.563], [4.212, 0.629, 19.66], [5.803, 7.517, 13.622], [5.982, 6.158, 18.581], [10.01, 2.474, 13.766], [9.26, 6.503, 14.985], [0.699, 6.075, 18.812], [10.301, 9.446, 16.758], [3.488, 1.455, 13.35], [6.157, 3.695, 17.342], [4.194, 6.942, 14.788], [1.612, 0.001, 16.659], [3.942, 2.138, 18.837], [10.34, 5.2, 14.485], [7.32, 9.619, 13.715], [3.001, 8.506, 14.975], [5.319, 5.477, 15.634], [4.006, 0.957, 16.263], [7.642, 9.183, 11.784], [3.44, 9.641, 16.472], [9.263, 3.483, 16.351], [8.503, 2.904, 18.984], [2.474, 8.08, 11.952]]}, "structure_after_r2SCAN": {"cell_angstrom": [10.5, 10.5, 30.0], "elements": "O O Si O O Si O Si Si O O O Si O O O O O O O O O O Si O O O O O Si Si O Si Si O O O O Si O O O O Si Si O Si Si Si O O Si Si O Si O O O Si O O O Si O Si O O Si O O O Si O O Hf O O O Hf O Hf O O O O O O Hf O O Hf O O O O O Hf O Hf O Hf O Hf O Hf Hf O Hf Hf Hf O Hf O O Hf O O Hf O Hf O Hf O O O O O O O O Hf Hf O Hf O O O O Hf O Hf O O O Ge O Ge O O O Ge O Zr O O Zr O O O Zr O O O O Zr O O Ge", "tags": "101110010000011110111100011001100101111000100010100000101101001000011010121221211211122112111121122211222212222121212122112212211112111222211212111111111111111111111111", "positions_angstrom": [[6.938, 6.666, 11.276], [4.267, 9.809, 9.108], [10.203, 0.897, 13.072], [6.407, 4.78, 12.877], [2.875, 5.444, 14.506], [1.011, 0.326, 7.06], [6.202, 9.382, 7.187], [5.231, 3.695, 16.119], [4.406, 6.244, 7.529], [1.91, 1.123, 5.959], [3.037, 5.492, 7.92], [6.726, 3.792, 5.5], [10.164, 8.204, 6.948], [1.004, 6.158, 10.306], [9.148, 10.439, 13.834], [1.185, 0.24, 13.095], [8.028, 2.947, 11.945], [7.624, 4.59, 7.918], [9.881, 1.18, 11.5], [5.992, 0.359, 13.85], [1.328, 1.852, 18.611], [2.614, 0.604, 10.828], [8.337, 10.475, 8.178], [10.288, 6.881, 9.489], [7.386, 8.302, 9.226], [1.975, 3.842, 9.66], [6.489, 8.54, 18.691], [5.408, 3.419, 7.781], [9.9, 5.67, 8.483], [2.667, 0.332, 12.452], [6.946, 6.304, 12.849], [10.489, 1.35, 7.766], [3.357, 1.663, 6.486], [1.077, 4.589, 10.75], [8.288, 2.269, 6.846], [10.168, 3.824, 10.835], [1.771, 4.534, 12.215], [3.303, 3.733, 20.414], [7.804, 7.924, 10.729], [9.252, 4.658, 5.996], [2.946, 2.609, 7.767], [0.332, 9.541, 6.335], [2.246, 8.542, 10.295], [2.288, 4.052, 8.095], [7.985, 3.82, 6.527], [8.599, 2.178, 9.482], [9.208, 2.536, 10.932], [4.647, 9.438, 7.567], [2.735, 9.977, 9.645], [0.233, 6.815, 6.313], [1.908, 10.267, 8.285], [6.268, 4.406, 8.771], [8.918, 1.454, 8.084], [4.84, 5.424, 6.163], [2.252, 5.804, 13.079], [10.433, 8.205, 8.562], [3.377, 9.377, 12.594], [6.316, 3.918, 10.277], [7.622, 9.087, 7.841], [9.308, 7.335, 10.668], [4.16, 0.255, 6.713], [5.475, 5.844, 8.738], [6.548, 3.547, 11.823], [4.175, 7.852, 7.319], [10.364, 5.351, 6.951], [8.543, 8.26, 6.788], [1.026, 4.237, 7.094], [5.089, 1.683, 13.629], [8.423, 6.525, 13.521], [4.233, 2.712, 5.569], [3.603, 6.566, 12.347], [5.255, 3.833, 6.185], [0.658, 7.356, 20.943], [7.009, 0.319, 24.492], [9.825, 1.05, 19.053], [7.012, 3.818, 24.502], [1.758, 0.317, 24.493], [8.294, 5.805, 16.302], [3.053, 9.059, 24.124], [5.5, 2.423, 12.253], [7.211, 5.688, 20.444], [9.779, 2.066, 22.733], [4.907, 7.597, 16.891], [8.458, 7.349, 20.632], [0.809, 3.775, 20.905], [9.45, 7.318, 24.545], [7.057, 5.565, 22.54], [4.811, 3.907, 19.025], [6.01, 4.038, 20.638], [7.054, 9.068, 22.535], [2.136, 5.508, 20.36], [0.598, 0.436, 20.768], [0.79, 8.676, 18.718], [5.829, 7.246, 20.851], [7.058, 2.075, 22.538], [9.006, 7.936, 17.805], [8.252, 3.969, 17.658], [1.806, 5.563, 22.54], [3.056, 2.062, 24.126], [7.01, 7.32, 24.494], [9.996, 6.976, 19.288], [8.747, 5.284, 19.154], [8.305, 9.065, 24.119], [4.526, 9.061, 22.733], [0.392, 0.316, 23.019], [8.306, 2.064, 24.123], [5.83, 0.034, 20.723], [8.306, 5.565, 24.126], [3.054, 5.56, 24.128], [0.391, 7.315, 23.02], [4.199, 7.312, 24.55], [7.337, 9.044, 20.445], [4.204, 3.811, 24.552], [1.582, 2.68, 15.65], [5.64, 7.313, 23.023], [9.621, 0.261, 17.267], [4.528, 5.563, 22.74], [7.148, 7.442, 17.074], [1.757, 7.312, 24.496], [0.395, 3.816, 23.023], [3.121, 7.495, 20.39], [1.844, 9.067, 20.423], [9.45, 0.313, 24.544], [9.777, 9.067, 22.727], [8.684, -0.255, 19.939], [4.198, 0.307, 24.546], [1.808, 2.072, 22.539], [3.88, 9.382, 18.746], [5.308, 2.73, 14.844], [1.309, 7.157, 12.854], [4.715, 7.347, 19.08], [5.645, 3.815, 23.027], [3.723, 5.591, 18.919], [2.011, 2.189, 20.505], [3.873, 3.491, 17.02], [4.53, 2.065, 22.739], [1.804, 9.064, 22.536], [9.454, 3.814, 24.546], [5.64, 0.313, 23.02], [10.257, 7.732, 15.384], [2.62, 1.786, 16.996], [1.761, 3.815, 24.501], [3.077, 0.274, 20.803], [9.778, 5.566, 22.736], [10.593, 3.333, 15.08], [7.342, 8.658, 15.606], [4.45, 0.281, 19.724], [5.998, 7.345, 13.672], [6.24, 5.845, 18.619], [10.178, 2.382, 13.708], [9.409, 6.284, 14.966], [0.949, 5.719, 18.855], [10.523, 9.13, 16.831], [3.524, 1.339, 13.368], [6.323, 3.382, 17.348], [4.409, 6.703, 14.822], [1.849, -0.293, 16.749], [4.154, 1.8, 18.923], [10.576, 5.026, 14.585], [7.393, 9.493, 13.765], [3.263, 8.292, 14.996], [5.474, 5.227, 15.725], [4.199, 0.726, 16.307], [7.622, 9.08, 11.827], [3.693, 9.397, 16.523], [9.397, 3.212, 16.318], [8.668, 2.579, 18.958], [2.588, 7.986, 11.922]]}, "run_times": ["melt and quench of 2 cells with the learned potential PET-MAD, 64 runs (168 atoms): 2,109 to 6,136 s each on 4 vCPUs (AMD EPYC, Intel Xeon).", "r²SCAN relaxation, 128 runs (168 atoms): 109 to 1,569 s each on 16 vCPUs (AMD EPYC, Intel Xeon).", "HSE06 single point, 4 runs (168 atoms): 424 to 1,477 s each on 16 vCPUs (AMD EPYC, Intel Xeon)."]}